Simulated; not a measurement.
{"formula": "Fe6GaAl", "space_group": "Cmmm", "property": "electric field gradients and quadrupole couplings", "method": {"name": "r²SCAN", "program": "dft", "known_error": "In our tests on 74 crystals, none a known magnet or with a U, 83 quadrupole couplings lay typically 10% from the measured ones, but small ones can be far off, and in four salts with nearly degenerate d orbitals Fe's Mössbauer splittings were mostly 1.6 to 3 times too large."}, "notes": ["The gradients are for atoms at rest. Vzz is the tensor's principal value of largest size. A coupling is the size of eQVzz/h, for the isotope's tabulated quadrupole moment Q (Stone, IAEA, INDC(NDS)-0833, 2021). A site's number counts its element's sites in the structure's order.", "The gradients are those of the magnetic state, whose order, uneven filling of the orbitals or slight distortion can give a site a gradient or an asymmetry that the structure's symmetry forbids. Where it makes a site's atoms differ, the largest is given. An NQR line leaves out the hyperfine field of that order, which would split it.", "The remaining notes are on the crystal's structure and ground state.", "r²SCAN puts the magnetic metals Cr, Fe and Co too low in energy beside many of their compounds, so one that has been made can seem unstable, most of all where that element is among its competing phases.", "r²SCAN can give a metal moments that are too large, or that the real one lacks, and can choose the wrong order."], "caution": "Some of these results are doubtful; see the notes after them.", "values": {"sites": {"Fe1": {"Vzz_1e21_V_per_m2": -6.04, "asymmetry": 0.06}, "Fe2": {"Vzz_1e21_V_per_m2": -5.57, "asymmetry": 0.09}, "Fe3": {"Vzz_1e21_V_per_m2": -5.03, "asymmetry": 0.06}, "Fe4": {"Vzz_1e21_V_per_m2": -5.59, "asymmetry": 0.09}, "Fe5": {"Vzz_1e21_V_per_m2": -5.56, "asymmetry": 0.01}, "Fe6": {"Vzz_1e21_V_per_m2": -5.31, "asymmetry": 0.07}, "Fe7": {"Vzz_1e21_V_per_m2": -5.75, "asymmetry": 0.05}, "Ga1": {"Vzz_1e21_V_per_m2": -0.05, "asymmetry": 0.49, "isotope": "69Ga", "quadrupole_coupling_size_MHz": 0.198, "highest_NQR_line_MHz": 0.103}, "Ga2": {"Vzz_1e21_V_per_m2": -0.1, "asymmetry": 0.25, "isotope": "69Ga", "quadrupole_coupling_size_MHz": 0.426, "highest_NQR_line_MHz": 0.215}, "Al1": {"Vzz_1e21_V_per_m2": -0.01}, "Al2": {"Vzz_1e21_V_per_m2": 0.04, "asymmetry": 0.47, "Vzz_axis": "along c (towards a neighbouring Fe)", "isotope": "27Al", "quadrupole_coupling_size_MHz": 0.148, "highest_NQR_line_MHz": 0.043}}}, "structure": {"cell": {"a": 7.287, "b": 10.298, "c": 10.297}, "sites": [["Fe", "2a", 0, 0, 0], ["Fe", "2b", 0.5, 0, 0], ["Fe", "2c", 0.5, 0, 0.5], ["Fe", "2d", 0, 0, 0.5], ["Fe", "8n", 0, 0.2503, 0.2499], ["Fe", "16r", 0.2498, 0.1252, 0.375], ["Fe", "16r", 0.2499, 0.3753, 0.125], ["Ga", "4i", 0, 0.2503, 0], ["Ga", "4k", 0, 0, 0.2502], ["Al", "4j", 0, 0.2508, 0.5], ["Al", "4l", 0, 0.5, 0.2506]], "relaxed_in": "r²SCAN", "starting_structure": "a calculated one from the Alexandria database"}, "ground_state": {"method": "r²SCAN", "program": "dft", "energy_above_hull_meV_per_atom": 7, "magnetic_order": "ferromagnetic"}, "notes_on_the_results": {"notes": ["At Al1, a coarser mesh of k-points changes the gradient by 132%.", "At Al2, a coarser mesh of k-points changes the gradient by 17%.", "By Löwdin's projections, Al1's p orbital along the axis of Vzz holds 0.91 electrons, and the two across it 0.91 each on average; Al2's p orbital along the axis of Vzz holds 0.91 electrons, and the two across it 0.91 each on average. These counts move charge from anions to cations, so they compare only between sites with like neighbours, and to about 0.03 electron. In our tests an imbalance of under 0.2 electron followed the gradient poorly.", "At Fe1, Fe2, Fe3, Fe4, Fe5, Fe6, Fe7, Ga1 and Ga2, a coarser mesh of k-points may change the gradient by up to a quarter, or by 0.04 × 10²¹ V/m² where it is small.", "At Al1 the asymmetry comes out as 0.47, with Vzz along b (towards a neighbouring Fe), and 27Al's coupling and highest NQR line as 0.019 and 0.005 MHz. Only Vzz is given as a value, and it shows only that the gradient is near zero, since in a metal so small a one may be mostly the k-mesh's noise."]}, "run_times": {"this_property": ["r²SCAN single point with electric field gradients, 2 runs (32 atoms, spin-polarised): 94 s (144 k-points) and 4.8 min (256 k-points) on 16 vCPUs.", "r²SCAN single point (32 atoms, 256 k-points, spin-polarised): 5.5 min on 16 vCPUs (Intel Xeon).", "Together these used 3.1 vCPU-hours."]}}